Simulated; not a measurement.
{"formula": "CsAgYCl6", "space_group": "C2", "property": "band gap", "method": {"name": "HSE06, without phonons or spin–orbit coupling", "program": "dft", "known_error": "We have no test on such magnets, and in our tests on 44 magnetic insulators of 3d metals HSE06 missed the measured gap by 0.7 eV on average."}, "notes": ["Whether the gap is direct is judged in the zone of the magnetic cell, which is twice as large as the crystal's primitive cell and folds its bands.", "The remaining notes are on the crystal's structure and ground state.", "r²SCAN+rVV10 can choose the wrong magnetic order, or give one to a crystal that really has none."], "caution": "The crystal's structure or ground state is in some doubt; see the notes after the results.", "structure": {"cell": {"a": 7.058, "b": 11.143, "c": 7.749, "beta": 94.61}, "sites": [["Cs", "2a", 0, 0, 0], ["Ag", "2b", 0, 0.3068, 0.5], ["Y", "2b", 0, 0.6554, 0.5], ["Cl", "4c", 0.1299, 0.467, 0.6931], ["Cl", "4c", 0.1813, 0.7877, 0.729], ["Cl", "4c", 0.1866, 0.1536, 0.672]], "relaxed_in": "r²SCAN+rVV10", "starting_structure": "a calculated one from the Alexandria database"}, "values": {"band_gap_eV": 1.63, "gap_type": "indirect", "least_direct_gap_eV": 1.73, "sizes_of_the_largest_moments_within_atomic_spheres_μB": {"Ag": 0.43, "Cl": 0.13}}, "ground_state": {"method": "r²SCAN+rVV10", "program": "dft", "energy_above_hull_meV_per_atom": 85, "band_gap_eV": 0.66, "magnetic_order": "antiferromagnetic", "kind_of_order_is_decided_in_this_method": false}, "notes_on_the_results": {"notes": ["The remaining notes are on the crystal's structure and ground state.", "The magnetic order is undecided, since the lowest states are too close to rank with confidence.", "The gap depends on the order: in r²SCAN+rVV10 and on the same k-points, another state, with a net moment of 1.0 μB per formula unit, has a gap that is 0.06 eV narrower."]}, "run_times": {"this_property": ["HSE06 single point with band energies (18 atoms, 12 k-points, bands at 6 k-points, spin-polarised): 2.1 min on 16 vCPUs (Intel Xeon)."]}}